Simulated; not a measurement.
{"formula": "ZrPd2Au2", "space_group": "C2/m", "property": "Bader charges", "method": {"name": "r²SCAN, with Bader's analysis of the density", "program": "our DFT code", "known_error": "In our tests on over 100 crystals, our DFT code's and VASP's mean charges of an element differed by 0.01 e in the median, and by about 0.3 e at most, in perchlorates, where our DFT code's match a calculation with all the electrons."}, "notes": ["Sites are numbered by element in the order of the structure's list, and are given only where an element's atoms differ by 0.05 e or more.", "A Bader charge is not an oxidation state: in a salt it's usually smaller, and in an alloy it also counts how the atoms share the space.", "Our own script averages the atoms' charges, and gives any maximum of the density on a bond between two like atoms of a non-metal or metalloid to those atoms.", "Electrons between the atoms, as in an electride, count as an atom's unless the density has a maximum there.", "The values leave out spin–orbit coupling."], "structure": {"cell": {"a": 9.246, "b": 3.977, "c": 9.214, "beta": 90.56}, "sites": [["Zr", "4i", 0.2456, 0, 0.2442], ["Pd", "4i", 0.3492, 0, 0.9478], ["Pd", "4i", 0.4498, 0, 0.653], ["Au", "4i", 0.052, 0, 0.8523], ["Au", "4i", 0.1489, 0, 0.5486]], "relaxed_in": "r²SCAN", "starting_structure": "a calculated one from the Open Quantum Materials Database"}, "values": {"mean_charges_e": {"Zr": 1.85, "Pd": -0.38, "Au": -0.55}, "charges_of_unlike_sites_e": {"Pd1": -0.41, "Pd2": -0.35, "Au1": -0.58, "Au2": -0.51}, "mean_basin_volumes_Å3": {"Zr": 12.6, "Pd": 16.9, "Au": 19.2}}, "ground_state": {"method": "r²SCAN", "program": "our DFT code", "energy_above_hull_meV_per_atom": 0, "magnetic_order": "none"}, "run_times": {"this_property": ["Our DFT code, r²SCAN single point with Bader charges (10 atoms, 588 k-points): 20 s on 16 vCPUs (AMD EPYC)."]}}